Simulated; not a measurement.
{"formula": "CrPd5", "space_group": "P-62m", "property": "altermagnetism and spin splitting", "method": {"name": "r²SCAN", "program": "dft", "known_error": "Its classing of a given order agreed with a second analysis for all 137 antiferromagnets in our tests, so it is as sure as the calculated order and structure."}, "notes": ["In the calculated order, spins are opposed in all of the Cr–Cr pairs at 4.55 Å and in none at 4.76 Å. The real crystal's pattern can be another.", "The remaining notes are on the crystal's structure and ground state.", "r²SCAN puts the magnetic metals Cr, Fe and Co too low in energy beside many of their compounds, so one that has been made can seem unstable, most of all where that element is among its competing phases.", "r²SCAN can give a metal moments that are too large, or that the real one lacks, and can choose the wrong order."], "structure": {"cell": {"a": 4.755, "c": 4.553}, "sites": [["Cr", "1a", 0, 0, 0], ["Pd", "2c", "1/3", "2/3", 0], ["Pd", "3g", 0.3332, 0, 0.5]], "relaxed_in": "r²SCAN", "starting_structure": "a calculated one from the Alexandria database"}, "values": {"is_altermagnet": false, "largest_spin_moment_within_a_sphere_μB": 3.31}, "ground_state": {"method": "r²SCAN", "program": "dft", "energy_above_hull_meV_per_atom": 37, "magnetic_order": "antiferromagnetic"}, "notes_on_the_results": {"notes": ["It isn't an altermagnet, since a translation takes one spin's atoms to the other's, which makes the two spins' bands the same at every k-point. None of the orders that were searched is one."]}}